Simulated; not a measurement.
{"film": "Cu", "face": "Cu(111)", "precursor": "Cu(acac)2", "co_reactants": ["N2O"], "abbreviations": {"Hacac": "acetylacetone (enol), C5H8O2", "acac": "acetylacetonate, C5H7O2"}, "about": "A calculated cycle of thermal atomic layer deposition (ALD), in growth on one face of the film itself, so it says nothing of nucleation on another material. Its values are calculated, and use a measurement only where they say so. The precursor and the process may never have been tried, and volatility wasn't calculated. * marks an adsorbed species, (g) a gas and (s) a solid. Formulas show which atoms are joined, and no multiple bonds.", "caveat": "In rev-vdW-DF2's tests of this slab with Cl, CO and an adatom, a finer k-mesh than the energies' moved an energy of adsorption by up to 0.02 eV (1.4%), a wider cell (where the site was the same) by 0.03 eV (2.2%), and more held layers by 0.04 eV (3.0%), where the percentages are of those energies' mean size.", "series": ["Thermal ALD on Cu(111) with N2O, in which the metal's precursor changes", "Thermal ALD on Cu(111) from Cu(acac)2, in which the co-reactant changes", "Thermal ALD from Cu(acac)2 and N2O, in which the film or its face changes"], "conditions": "Cu(acac)2 at 10 Pa for 2 s, then N2O at 100 Pa for 10 s, each followed by 5 s in vacuum.", "method": {"slab": "The slab was cut from the crystal at rev-vdW-DF2's lattice (a = 3.608 Å), and is 6.2 Å thick, with its lowest 50% of atoms held.", "dft": "Plane-wave PAW DFT in our DFT code. Each adsorbed fragment and each step was calculated alone on a slab about 11 to 14 Å wide. Learned potentials proposed poses and paths, and rev-vdW-DF2 gave the structures and the adsorbates' harmonic vibrations. r²SCAN+rVV10, optB88-vdW and RPBE are single points on those. optB88-vdW is close kin to rev-vdW-DF2, so their agreement shows little. RPBE has no dispersion, and can leave a molecule unbound on those structures, which acts as a false barrier to its landing, so its kinetics means little for bulky precursors.", "network": "The steps were listed by rule: the loss of each ligand, the scissions of small fragments, chosen transfers of H and of ligands, and the ways to volatile products. A step outside that list may be faster. A metal complex or silane that any of our cycles doses is taken only in the pose in which it lands, even where a step makes it on the face. Some have a form that is lower by 0.2 to about 2 eV, so such a step can be far too slow. A larger ligand breaks down only by the one or two routes that a rough search with the learned potential PET-MAD found easiest, and takes H in one order. That choice matters: for one Ru precursor, adding other cycles' carbon fragments cut the growth 7 to 600 times, and the precursor's own deposition thousands of times.", "rates": "Harmonic transition-state theory, on the adsorbates' own modes less a saddle's lowest, with those under 50 cm⁻¹ raised to that, and ideal gases with their full entropy. There's no tunnelling, and equivalent paths count once. Diffusion and a molecule's landing in its adsorbed state are assumed to have no barrier. An atom joins or leaves a solid, with no barrier, as a bare adatom. On a flat face a lone one usually lies well above the solid, so the last ligand may leave more easily at a real step or island. A metal atom can also do so with one of the face's O, as at a kink, and in a further run with one halogen. Either can give etching, which may or may not be real. Where DFT's layers of a compound film's own elements, or of Al or Zn, gather into islands, atoms also pass straight between those and the solids, which can speed etching as well as growth, though a step's values are a lone adatom's. Other atoms first have to leave theirs.", "simulation": "Our own mean-field rate equations, with 15 sites a nm² and nothing fitted to measurements, ran from the clean face for up to 100 cycles. Residues can go on building up for thousands, so even a growth that isn't marked as still changing may later fall, or stop. By-products never return, one with a metal, Si or B but no C or H leaves no faster than its vapour pressure in that functional allows (where it isn't also a reactant, and the calculated solids and 100 Pa of O2 can make it up; RPBE's is often many powers of ten above the others', and can give false etching), and the face keeps its structure. In a cycle, residues stay on top and block the face, and a solid that their chemical potentials favour is only noted. The precursor was also run by itself, on the steps that all its cycles on this face share, and once more with its metal's carbides, nitrides, oxides and phosphides free to grow and one atomic layer of the film within reach. Any carbon of its own can also become graphite, with no barrier, in a third such run, and in no other. In those three its own O, and its N except on a nitride, are crowded as its other fragments are. No other solid has a surface of its own, so the model can miss the growth of an oxide that ends a real window. The cycles ended sooner only where they repeated exactly, or were very slow to integrate. Any others are marked as still changing if their deposit varied by over 5% plus 0.005 atoms a nm² in the last 30, unless they swing. A swing's mean can depend on the time steps. Bare foreign adatoms that are under 1e-20 a site name no solid, unless the face also holds islands of them, or bare carbon chains.", "crowding": "A fragment's binding weakens as in DFT's layers of it, or of one with the same two or more atoms other than H, and steeply beyond the densest, which a small cell can make too sharp for a large ligand. Any other, and NH3, is raised by the layer's spreading pressure times its van der Waals footprint, and if it's volatile by at most its binding. Any attraction in DFT's layers is left out, unless single atoms gather into islands. A gas with a calculated vapour pressure counts as volatile above 1e-4 Pa, a sharp switch that can itself start or stop the growth. Only this cycle's own layers lend their curves, so another cycle on this face may crowd the same fragment differently. A molecule that may lie on top of the layer takes almost no room, so one that evaporates slowly can pile up past a layer. A metal complex's saddle is raised as its reactants are, and any other by the mean of its two sides. There are no hydrogen bonds between unlike species, so NH3 and H2O are hindered too much. In 5678 of our rev-vdW-DF2 calculations of a fragment or a saddle in a layer of another, made after this rule was chosen, the mean rise was 0.52 eV, and 0.80 eV by this rule, whose mean error was 0.50 eV (77% of the rises' mean size). 40% of those layers were of O, CO, Cl or F, and 75% on pure metals. A full layer can jam, since a step's products need their whole size in it, which can give a false lack of growth. Growth can be very sensitive to those sizes: making one residue 7% smaller cut one cycle's a hundredfold, and giving fragments that differ only in H their own sizes, in place of one, moved some onsets by over 200 K, in several functionals alike. The model also assumes that H crowds only H, that bare metal atoms crowd only each other, that a co-reactant's own O, N, halogen, Si, B, Al or Zn species crowd only each other (but for O beside a halide or oxide precursor), and that all the rest crowd each other. In DFT's layers those groups do crowd each other. The assumption stands in for a real layer's defects and for reactions on top of it, so the groups' amounts can add up to more than a real face holds. One further run has a single group. Where a layer was calculated in two cells, and its lone fragment binds more strongly in the wider one than in the narrower, that gain is left out, as is any smaller repulsion."}, "checks_against_measurements": ["This model missed our pass mark against published processes (70% of each outcome right, and temperatures within 50 K, better than guessing their median and 75% in order). So did an earlier version, whose cases guided its changes. It ran at its own doses, on flat faces, and is fitted to no case, but wasn't built blind to any. Growth counted, self-limited or not, at any temperature that the paper tried, unless one foreign solid stayed favoured. The figures are rev-vdW-DF2's. Its new cases are too few for a pass. Of 6 processes that grew the metal, it grew it in 3, but all of those are just old cases with one more dose. In 6 that grew an oxide or a nitride, it grew no metal, but nothing else either. For 7 precursors, its temperatures of decomposition were a mean 219 K from the published ones (42% of the absolute temperature; +162 K with its sign), or 120 K (23%; +40 K) if their carbon can become graphite, against 85 K for guessing their median. Many of the published ones are only upper bounds, and one is disputed. On the old cases, which are no test of the changes, it grew the metal in 19 of the 24 that did (RPBE in 4, and rev-vdW-DF2 in 2 if every adsorbate crowds every other), and wrongly in 3 of the 11 that didn't. It was off by 78 K (16%; +58 K) in 18 lowest reported temperatures of growth, against 47 K for guessing, and by 267 K (50%; +255 K) in 8 of decomposition, or 126 K (24%; +37 K) with graphite, against 86 K. Temperatures outside 50 to 650 °C count as those ends, and without graphite 9 of the 15 precursors didn't decompose below 650 °C. Most of the processes that grew the metal burn the ligands of Ru, Rh or Ir, and none confirms the model's growth from a chloride, or of a silicide or an aluminide.", "The model also missed our pass mark on published processes for Co, Cu, Ni, Pt, W and four nitrides, with no silicide or aluminide among them. They were listed beforehand, but the model was then changed after runs on closely related cycles, and a few weren't calculated. In rev-vdW-DF2 it grew the metal in 13 of 15 that did (7 if every adsorbate crowds every other, and 4 in RPBE), though two of those were only a Cu precursor's own decomposition. The count stayed at 13 until more of nitrogen's steps were added, which made it 14, but that came after these results had been seen, so the gain is no test. It grew the metal in just 2 of 12 more that had been set aside as poorer tests. It grew a conducting nitride in 2 of 10 that did, and only from 450 °C. Of 28 that gave an oxide, another nitride or nothing, it wrongly grew the conductor in 11 (4 with that crowding), and nothing in 14. With O₂ or O₃ as the only co-reactant, all 12 processes of Co, Cu, Ni and W really gave oxides, but it gave the metal in 7. It was off by a mean 122 K (23% of the absolute temperature; +89 K with its sign) in 11 lowest reported temperatures of growth, most of all on the nitrides, against 79 K for guessing their median. In 11 temperatures of decomposition, many only bounds and none on Cu or Ni, it was off by 264 K (51%; +264 K), or 135 K (26%; +84 K) with graphite, against 66 K. Those figures count as 650 °C the 2 that didn't grow below that, and the 7 that didn't decompose (1 with graphite).", "Against the tabulated enthalpies of 26 whole reactions of 12 precursors (halides, carbonyls and RuO₄), for each molecule of precursor, the mean absolute error was 1.57 eV (47% of the mean size) in rev-vdW-DF2, 1.59 (47%) in r²SCAN+rVV10, 1.94 (57%) in optB88-vdW and 1.76 (52%) in RPBE. Every one was too far uphill in every method, so the methods' spread doesn't show this error. VASP repeated three of them in all but RPBE, and was a further 0.05 to 0.36 eV uphill (2% to 13% of the error). In rev-vdW-DF2, 93 differences between them of over 0.3 eV (5.1 on average) were 15% off, and 95% had the right sign. So rev-vdW-DF2 missed our pass mark (0.5 eV and 15%). For 3 that burn two precursors' ligands, the mean absolute error was 5.53 eV (8.9% of the mean size) in rev-vdW-DF2, 4.46 (7.1%) in r²SCAN+rVV10, 5.67 (9.1%) in optB88-vdW and 4.88 (7.8%) in RPBE. So rev-vdW-DF2 missed our pass mark (the same).", "Against 15 barriers of small molecules on Ru, Rh, Ir and NiAl, derived from measurements (three are those of functionals that match molecular beams, one of them RPBE), the mean absolute error was 0.41 eV (46% of the mean size) in rev-vdW-DF2, 0.50 (55%) in r²SCAN+rVV10, 0.35 (39%) in optB88-vdW and 0.16 (18%) in RPBE. On average rev-vdW-DF2 put the 7 from the gas 0.56 eV (77%) too low, the 5 splittings on the surface 0.29 eV (31%) too low and the 3 recombinations 0.28 eV (22%) too high. In rev-vdW-DF2, 29 differences between them of over 0.2 eV (0.87 on average) were 58% off, and 86% had the right sign. So rev-vdW-DF2 missed our pass mark (0.2 eV and 25%, with differences under 50% off and 85% right in sign). RPBE met it. Trends between faces are barely tested. No measured case had a halogen, a precursor or a large ligand, or was on Mo or a silicide.", "Against 9 binding energies of H, O and small molecules on Ru, Rh and Ir, derived from measurements, the mean absolute error was 0.33 eV (29% of the mean size) in rev-vdW-DF2, 0.49 (43%) in r²SCAN+rVV10, 0.33 (29%) in optB88-vdW and 0.29 (25%) in RPBE. In rev-vdW-DF2, all of them were too strong. RPBE's error is mostly that of NH₃ and two alkanes, which it binds too weakly or not at all. In rev-vdW-DF2, 7 differences between them of over 0.2 eV (0.61 on average) were 25% off, and 100% had the right sign. So rev-vdW-DF2 missed our pass mark (0.2 eV and 25%, with differences under 50% off and 85% right in sign). Trends between faces are barely tested. No measured case had a halogen, a precursor or a large ligand, or was on Mo or a compound."], "this_network": {"fragments": 91, "steps": {"with a saddle": 165, "with no saddle on their lowest proposed path": 1, "with an estimated top": 1}, "layers": 17}, "how_steps_are_given": "Each functional's list is the reaction energy and the barrier (electronic, in eV), and log10 of the rate constant per second at 200, 300 and 400 °C. All are for the bare face, and count from reactants that lie apart, so crowding changes them. A rate is the constant times each reactant's coverage, and a landing's is for one site at its dose's pressure. The bonds and the prefactor are rev-vdW-DF2's, and the prefactor goes with the electronic barrier at 300 °C. The lists of fastest steps rank only scissions, chosen transfers and desorption, and not additions or most other reverse steps, which may be faster.", "cycle": {"simulation": "rev-vdW-DF2's at 325 °C", "outcome": "growth; the deposit rises steeply with a longer dose of Cu(acac)2, to several layers", "its last cycle's balance for each Cu atom, to two figures, without traces but with side reactions, which an endless supply of gas can make huge": "Cu(acac)2(g) + 0.92 N2O(g) → Cu(s) + 0.14 Hacac(g) + 0.059 CH3C(O)CHCO(g) + 1.3 CH3CCH(g) + 1.8 CH2CO(g) + 0.24 CO2(g) + 0.41 C2H2(g) + 0.63 CO(g) + 0.92 N2(g) + 1.6 H2O(g)", "route": "One closed route along that cycle's net flows, for one unit of Cu. Others run beside it, so its net reaction needn't be the balance. On balance this route takes up no N2O.", "net": {"reaction": "Cu(acac)2(g) → Cu(s) + 3/2 Hacac(g) + 1/2 CH2CO(g) + 1/2 C2H2(g) + 1/2 CO(g)", "electronic energy, and free energy at 200, 300 and 400 °C with each gas at 1 bar, in eV": {"rev-vdW-DF2": [1.64, -0.11, -0.43, -0.75], "r²SCAN+rVV10": [2.09, 0.34, 0.02, -0.3], "optB88-vdW": [1.74, -0.01, -0.33, -0.65], "RPBE": [1.36, -0.38, -0.71, -1.03]}, "agreement": "The functionals disagree on the sign at 300 °C, where they differ by up to 0.73 eV, or 196% of its mean size.", "by_other_methods": {"about": "Enthalpy at 298 K, partly from measurement. The gases and the solid's free atoms are in each method, in Gaussians, with rev-vdW-DF2's vibrations. The atoms condense by their elements' measured enthalpies of sublimation (CRC Handbook, 2000), and a compound forms from its elements in rev-vdW-DF2. It has no spin–orbit coupling, whose lowering of a heavy atom would put deposition further downhill. No rate or simulation uses it. Against the tabulated enthalpies of 12 reductions of gaseous halides and oxides by H₂, the mean absolute error was 0.46 eV (20% of the mean size) in ωB97M-V, 0.55 (23%) in ωB97M(2) and 0.35 (15%) in CCSD(T). So ωB97M-V missed our pass mark (0.5 eV and 15%). On the 26 reactions by which the slabs' methods were checked, the mean absolute error was 0.72 eV (21% of the mean size) in ωB97M-V, 0.85 (25%) in ωB97M(2) and 0.32 (9.4%) in CCSD(T). On the 3 that burn ligands, the mean absolute error was 1.68 eV (2.7% of the mean size) in ωB97M-V, 1.68 (2.7%) in ωB97M(2) and 0.32 (2.1%) in CCSD(T) (on the 1 that gave a value). No scored case had Rh or Ir.", "enthalpy_at_25_°C_eV": {"ωB97M-V": 1.57, "ωB97M(2)": 1.46}}}, "doses": [{"dose": "Cu(acac)2", "sum": "Cu(acac)2(g) → Cu(s) + 3/2 Hacac(g) + 1/2 CH2CO(g) + 1/2 C2H2(g) + 1/2 CO(g)", "steps": [{"step": "Cu(acac)2(g) → Cu(acac)2*", "rev-vdW-DF2": [-1.55, 0.0, 3.7, 3.7, 3.6], "r²SCAN+rVV10": [-2.0, 0.0, 3.7, 3.7, 3.6], "optB88-vdW": [-1.8, 0.0, 3.7, 3.7, 3.6], "RPBE": [0.94, 0.94, -11.4, -9.6, -8.2]}, {"step": "Cu(acac)2* → Cu(acac)* + acac*", "rev-vdW-DF2": [-0.04, 0.1, 11.4, 11.6, 11.7], "r²SCAN+rVV10": [-0.05, 0.1, 11.4, 11.6, 11.8], "optB88-vdW": [0.02, 0.11, 11.3, 11.5, 11.7], "RPBE": [-0.54, 0.0, 13.0, 13.1, 13.1], "bonds_at_the_saddle": "Cu–O 2.41 Å", "log10_prefactor": 12.5}, {"step": "Cu(acac)* → Cu* + acac*", "rev-vdW-DF2": [0.57, 0.67, 5.7, 7.0, 7.8], "r²SCAN+rVV10": [0.52, 0.65, 5.9, 7.1, 7.9], "optB88-vdW": [0.53, 0.62, 6.3, 7.4, 8.2], "RPBE": [0.96, 1.08, 1.3, 3.3, 4.7], "bonds_at_the_saddle": "Cu–O 2.54 Å", "log10_prefactor": 12.8}, {"step": "acac* → CH3C(O)CHC(CH2)O* + H*", "times": "1/2", "rev-vdW-DF2": [0.44, 1.16, 1.4, 3.2, 4.5], "r²SCAN+rVV10": [0.18, 1.05, 2.5, 4.1, 5.3], "optB88-vdW": [0.57, 1.29, -0.1, 2.0, 3.5], "RPBE": [0.95, 1.57, -3.0, -0.4, 1.4], "bonds_at_the_saddle": "C–H 1.68 Å", "log10_prefactor": 13.4}, {"step": "CH3C(O)CHC(CH2)O* → CH3C(CH)O* + CH2CO*", "times": "1/2", "rev-vdW-DF2": [1.32, 1.32, 0.9, 3.3, 5.0], "r²SCAN+rVV10": [1.51, 1.53, -1.4, 1.4, 3.3], "optB88-vdW": [1.31, 1.31, 1.2, 3.5, 5.2], "RPBE": [0.72, 0.98, 4.5, 6.2, 7.5], "bonds_at_the_saddle": "C–C 2.54 Å", "log10_prefactor": 14.9}, {"step": "CH3C(CH)O* → CH3C(C)O* + H*", "times": "1/2", "rev-vdW-DF2": [0.83, 1.45, -0.7, 1.8, 3.5], "r²SCAN+rVV10": [0.8, 1.48, -1.0, 1.5, 3.3], "optB88-vdW": [0.87, 1.5, -1.2, 1.3, 3.1], "RPBE": [0.86, 1.53, -1.5, 1.1, 2.9], "bonds_at_the_saddle": "C–H 1.86 Å", "log10_prefactor": 14.5}, {"step": "CH3C(C)O* → CH3CC* + O*", "times": "1/2", "rev-vdW-DF2": [0.29, 1.14, 0.8, 2.9, 4.3], "r²SCAN+rVV10": [0.09, 1.06, 1.7, 3.6, 5.0], "optB88-vdW": [0.25, 1.13, 1.0, 3.0, 4.5], "RPBE": [0.43, 1.39, -1.8, 0.7, 2.5], "bonds_at_the_saddle": "C–O 1.89 Å", "log10_prefactor": 12.9}, {"step": "CH2CO* → CH2CO(g)", "times": "1/2", "rev-vdW-DF2": [0.39, 0.39, 12.1, 12.6, 13.0], "r²SCAN+rVV10": [0.55, 0.55, 10.4, 11.2, 11.8], "optB88-vdW": [0.42, 0.42, 11.7, 12.3, 12.7], "RPBE": [-0.16, 0.0, 13.0, 13.1, 13.1], "log10_prefactor": 16.0}, {"step": "Cu* → Cu(s)", "reaction_energy_eV": {"rev-vdW-DF2": -0.81, "r²SCAN+rVV10": -0.97, "optB88-vdW": -0.76, "RPBE": -0.7}}, {"step": "CH3CC* + O* → CH2CC* + OH*", "times": "1/2", "rev-vdW-DF2": [0.11, 0.53, 7.7, 8.5, 9.0], "r²SCAN+rVV10": [-0.05, 0.58, 7.2, 8.0, 8.6], "optB88-vdW": [0.18, 0.57, 7.3, 8.1, 8.7], "RPBE": [0.39, 0.64, 6.6, 7.5, 8.2], "bonds_at_the_saddle": "C–H 1.46 Å, H–O 1.18 Å", "log10_prefactor": 13.1}, {"step": "CH2CC* + O* → CCCH2O*", "times": "1/2", "rev-vdW-DF2": [-0.21, 0.59, 7.1, 8.2, 9.0], "r²SCAN+rVV10": [-0.05, 0.86, 4.2, 5.8, 7.0], "optB88-vdW": [-0.23, 0.53, 7.7, 8.7, 9.4], "RPBE": [-0.28, 0.51, 7.9, 8.9, 9.5], "bonds_at_the_saddle": "C–O 2.12 Å", "log10_prefactor": 13.4}, {"step": "CCCH2O* → CCCHO* + H*", "times": "1/2", "rev-vdW-DF2": [0.23, 1.06, 3.5, 5.2, 6.5], "r²SCAN+rVV10": [0.25, 1.07, 3.4, 5.2, 6.4], "optB88-vdW": [0.25, 1.15, 2.6, 4.4, 5.8], "RPBE": [0.12, 1.1, 3.1, 4.9, 6.2], "bonds_at_the_saddle": "C–H 1.63 Å", "log10_prefactor": 14.6}, {"step": "CCCHO* → CCCO* + H*", "times": "1/2", "rev-vdW-DF2": [0.25, 1.12, 2.8, 4.6, 5.9], "r²SCAN+rVV10": [0.38, 1.25, 1.5, 3.5, 5.0], "optB88-vdW": [0.29, 1.17, 2.4, 4.3, 5.6], "RPBE": [-0.09, 1.02, 3.9, 5.6, 6.7], "bonds_at_the_saddle": "C–H 1.69 Å", "log10_prefactor": 14.5}, {"step": "CCCO* → C2* + CO*", "times": "1/2", "rev-vdW-DF2": [0.08, 1.01, 2.4, 4.1, 5.4], "r²SCAN+rVV10": [-0.35, 0.74, 5.2, 6.5, 7.4], "optB88-vdW": [0.14, 1.06, 1.8, 3.7, 5.0], "RPBE": [0.49, 1.39, -1.6, 0.8, 2.6], "bonds_at_the_saddle": "C–C 1.80 Å", "log10_prefactor": 13.0}, {"step": "C2* + OH* → CHC* + O*", "times": "1/2", "rev-vdW-DF2": [0.01, 0.9, 4.8, 6.3, 7.3], "r²SCAN+rVV10": [0.08, 1.06, 3.1, 4.8, 6.1], "optB88-vdW": [0.01, 0.9, 4.8, 6.3, 7.3], "RPBE": [-0.05, 0.83, 5.6, 6.9, 7.9], "bonds_at_the_saddle": "C–H 1.40 Å, H–O 1.24 Å", "log10_prefactor": 14.2}, {"step": "CO* → CO(g)", "times": "1/2", "rev-vdW-DF2": [0.93, 0.93, 6.4, 7.9, 9.0], "r²SCAN+rVV10": [1.14, 1.14, 4.1, 6.1, 7.4], "optB88-vdW": [0.86, 0.86, 7.1, 8.5, 9.5], "RPBE": [0.47, 0.47, 11.2, 11.9, 12.4], "log10_prefactor": 16.1}, {"step": "acac* + H* → Hacac*", "times": "3/2", "rev-vdW-DF2": [-0.1, 0.94, 4.2, 5.8, 7.0], "r²SCAN+rVV10": [0.28, 1.18, 1.6, 3.7, 5.2], "optB88-vdW": [-0.1, 0.99, 3.6, 5.4, 6.6], "RPBE": [-0.41, 1.01, 3.3, 5.1, 6.4], "bonds_at_the_saddle": "O–H 1.42 Å", "log10_prefactor": 14.1}, {"step": "Hacac* → Hacac(g)", "times": "3/2", "rev-vdW-DF2": [0.58, 0.58, 10.8, 11.7, 12.3], "r²SCAN+rVV10": [0.81, 0.81, 8.3, 9.7, 10.6], "optB88-vdW": [0.73, 0.73, 9.2, 10.4, 11.2], "RPBE": [-0.42, 0.0, 13.0, 13.1, 13.1], "log10_prefactor": 16.8}, {"step": "CHC* + H* → CH2C*", "times": "1/2", "rev-vdW-DF2": [-0.34, 0.84, 4.6, 6.1, 7.2], "r²SCAN+rVV10": [-0.08, 0.94, 3.4, 5.2, 6.4], "optB88-vdW": [-0.42, 0.85, 4.4, 6.0, 7.1], "RPBE": [-0.51, 0.82, 4.7, 6.2, 7.3], "bonds_at_the_saddle": "C–H 1.50 Å", "log10_prefactor": 13.5}, {"step": "CH2C* + H* → CH2CH*", "times": "1/2", "rev-vdW-DF2": [-0.33, 0.62, 6.3, 7.5, 8.3], "r²SCAN+rVV10": [-0.28, 0.65, 6.0, 7.2, 8.0], "optB88-vdW": [-0.36, 0.65, 6.0, 7.2, 8.0], "RPBE": [-0.33, 0.68, 5.6, 6.9, 7.8], "bonds_at_the_saddle": "C–H 1.75 Å", "log10_prefactor": 12.9}, {"step": "CH2CH* → C2H2* + H*", "times": "1/2", "rev-vdW-DF2": [0.03, 0.83, 5.2, 6.4, 7.4], "r²SCAN+rVV10": [-0.16, 0.72, 6.4, 7.5, 8.2], "optB88-vdW": [0.13, 0.96, 3.8, 5.3, 6.4], "RPBE": [0.15, 0.97, 3.7, 5.3, 6.3], "bonds_at_the_saddle": "C–H 1.56 Å", "log10_prefactor": 13.8}, {"step": "C2H2* → C2H2(g)", "times": "1/2", "rev-vdW-DF2": [1.47, 1.47, 1.5, 4.2, 6.0], "r²SCAN+rVV10": [1.9, 1.9, -3.1, 0.4, 2.8], "optB88-vdW": [1.34, 1.34, 2.9, 5.3, 7.0], "RPBE": [0.75, 0.75, 9.2, 10.5, 11.4], "log10_prefactor": 17.1}]}]}, "competing_reactions": {"fastest_steps_of_each_reactant_and_ligand": {"Cu(acac)2*": [{"step": "Cu(acac)2* → Cu(acac)* + acac*", "values": "as above"}, {"step": "Cu(acac)2* + O* → Cu(CH3C(O)CHC(CH2)O)(acac)* + OH*", "rev-vdW-DF2": [-0.4, 0.4, 9.1, 9.6, 10.0], "r²SCAN+rVV10": [-0.64, 0.38, 9.3, 9.7, 10.1], "optB88-vdW": [-0.31, 0.46, 8.5, 9.1, 9.5], "RPBE": [0.02, 0.58, 7.3, 8.1, 8.7], "bonds_at_the_saddle": "C–H 1.43 Å, H–O 1.19 Å", "log10_prefactor": 13.1}, {"step": "Cu(acac)2* + H* → Cu(acac)* + Hacac*", "note": "Its top is the highest of several saddles.", "rev-vdW-DF2": [-0.14, 0.66, 5.8, 7.0, 7.9], "r²SCAN+rVV10": [0.23, 0.85, 3.8, 5.3, 6.4], "optB88-vdW": [-0.08, 0.69, 5.5, 6.7, 7.6], "RPBE": [-0.96, 0.73, 5.1, 6.4, 7.4], "bonds_at_the_saddle": "Cu–O 2.03 Å, O–H 1.48 Å", "log10_prefactor": 12.8}, {"step": "Cu(acac)2* → Cu(acac)2(g)", "rev-vdW-DF2": [1.55, 1.55, 1.6, 4.4, 6.4], "r²SCAN+rVV10": [2.0, 2.0, -3.2, 0.4, 2.9], "optB88-vdW": [1.8, 1.8, -1.0, 2.2, 4.5], "RPBE": [-0.94, 0.0, 13.0, 13.1, 13.1], "log10_prefactor": 18.0}], "N2O*": [{"step": "N2O* → N2O(g)", "rev-vdW-DF2": [0.15, 0.15, 12.8, 12.9, 13.0], "r²SCAN+rVV10": [0.22, 0.22, 12.1, 12.3, 12.5], "optB88-vdW": [0.2, 0.2, 12.3, 12.5, 12.6], "RPBE": [-0.1, 0.0, 13.0, 13.1, 13.1], "log10_prefactor": 14.3}, {"step": "N2O* → N2* + O*", "rev-vdW-DF2": [-1.95, 0.28, 8.3, 8.7, 9.0], "r²SCAN+rVV10": [-2.28, 0.14, 9.8, 10.0, 10.1], "optB88-vdW": [-2.05, 0.26, 8.5, 8.9, 9.2], "RPBE": [-1.7, 0.76, 3.2, 4.5, 5.4], "bonds_at_the_saddle": "N–O 1.31 Å", "log10_prefactor": 11.2}, {"step": "N2O* → NO* + N*", "rev-vdW-DF2": [0.86, 1.39, -3.2, -0.8, 0.9], "r²SCAN+rVV10": [0.58, 1.24, -1.7, 0.4, 2.0], "optB88-vdW": [0.89, 1.41, -3.4, -1.0, 0.8], "RPBE": [1.51, 1.96, -9.3, -5.8, -3.4], "bonds_at_the_saddle": "N–N 2.27 Å", "log10_prefactor": 11.4}], "acac*": [{"step": "acac* + O* → CH3C(O)CHC(CH2)O* + OH*", "rev-vdW-DF2": [-0.13, 0.46, 8.0, 8.6, 9.1], "r²SCAN+rVV10": [-0.33, 0.42, 8.5, 9.0, 9.4], "optB88-vdW": [-0.01, 0.51, 7.5, 8.2, 8.7], "RPBE": [0.37, 0.72, 5.2, 6.3, 7.1], "bonds_at_the_saddle": "C–H 1.44 Å, H–O 1.20 Å", "log10_prefactor": 12.7}, {"step": "acac* → CH3C(O)CHC(CH2)O* + H*", "values": "as above"}, {"step": "acac* → CH3C(CH)O* + CH3CO*", "rev-vdW-DF2": [1.1, 1.28, -0.8, 1.4, 3.1], "r²SCAN+rVV10": [1.03, 1.26, -0.6, 1.6, 3.2], "optB88-vdW": [1.2, 1.38, -1.9, 0.6, 2.3], "RPBE": [1.09, 1.5, -3.2, -0.5, 1.4], "bonds_at_the_saddle": "C–C 2.19 Å", "log10_prefactor": 12.7}]}, "the_precursor_alone": {"about": "One dose and purge of the precursor on the clean face at 400 °C, in rev-vdW-DF2's simulation.", "gases_given_off_less_taken_up_per_nm2": {"CH2CO(g)": 6.4, "Cu(acac)2(g)": -5.8, "Hacac(g)": 5.2, "H2O(g)": 2.4, "CH3CCH(g)": 2.2, "H2(g)": 0.94, "CO(g)": 0.016}, "left_on_each_nm2": {"CH3C(C)O*": 2.9, "CH2CC*": 1.2, "O*": 1.1, "CH3CC*": 0.085, "CH3C(CH)O*": 0.054}, "one_of_its_routes": "Cu(acac)2(g) → Cu(s) + 4/3 Hacac(g) + 2/3 CH3C(C)O* + 2/3 CH2CO(g)", "steps": [{"step": "Cu(acac)2(g) → Cu(acac)2*", "values": "as above"}, {"step": "Cu(acac)2* → Cu(acac)* + acac*", "values": "as above"}, {"step": "Cu(acac)* → Cu* + acac*", "values": "as above"}, {"step": "acac* → CH3C(O)CHC(CH2)O* + H*", "times": "2/3", "values": "as above"}, {"step": "CH3C(O)CHC(CH2)O* → CH3C(CH)O* + CH2CO*", "times": "2/3", "values": "as above"}, {"step": "CH3C(CH)O* → CH3C(C)O* + H*", "times": "2/3", "values": "as above"}, {"step": "acac* + H* → Hacac*", "times": "4/3", "values": "as above"}, {"step": "Hacac* → Hacac(g)", "times": "4/3", "values": "as above"}, {"step": "CH2CO* → CH2CO(g)", "times": "2/3", "values": "as above"}, {"step": "Cu* → Cu(s)", "values": "as above"}]}, "by_thermodynamics": {"about": "Each reactant's most favourable overall reaction by itself or with the film, whatever its rate, among the calculated solids and this network's gases, by rev-vdW-DF2's free energy at 300 °C.", "Cu(acac)2": {"reaction": "Cu(acac)2(g) → Cu(s) + 9/2 C(s) + 2 CO2(g) + 7/2 CH4(g)", "electronic energy, and free energy at 200, 300 and 400 °C with each gas at 1 bar, in eV": {"rev-vdW-DF2": [-3.47, -6.43, -6.98, -7.52], "r²SCAN+rVV10": [-3.21, -6.17, -6.73, -7.27], "optB88-vdW": [-3.44, -6.4, -6.96, -7.5], "RPBE": [-3.61, -6.57, -7.13, -7.67]}, "agreement": "The functionals agree on the sign at 300 °C, where they differ by up to 0.40 eV, or 6% of its mean size."}, "N2O": {"reaction": "2 Cu(s) + N2O(g) → Cu2O(s) + N2(g)", "electronic energy, and free energy at 200, 300 and 400 °C with each gas at 1 bar, in eV": {"rev-vdW-DF2": [-1.69, -1.74, -1.75, -1.75], "r²SCAN+rVV10": [-1.89, -1.95, -1.95, -1.96], "optB88-vdW": [-1.97, -2.03, -2.03, -2.04], "RPBE": [-1.39, -1.45, -1.45, -1.46]}, "agreement": "The functionals agree on the sign at 300 °C, where they differ by up to 0.58 eV, or 32% of its mean size."}}, "decomposition_in_the_gas": {"method": "Single points in Gaussian bases in our DFT code, on PBE0-D3(BJ) structures, for the single steps that a search with the learned potential OrbMol-v2 found likeliest. Saddles have transition-state theory's rates, and bonds that break without one a ceiling, from rejoining at every collision. The rates are for 10 Pa of the vapour in 100 Pa of N2, and are forward ones alone, so less is lost where the products rejoin. Surfaces, chains and routes of several steps aren't counted, and can be far faster. Against 5 measured rates of silanes' and aluminium alkyls' eliminations at high pressure, the rates were off by a mean factor of 18.1 in ωB97M-V, 19.8 in PBE0-D3(BJ) and 86.0 in r²SCAN-D4. As free-energy barriers, in ωB97M-V, 8 differences between them of over 0.2 eV (0.68 on average) were 29% off, and 100% had the right sign. So ωB97M-V missed our pass mark (tenfold, with differences under 50% off and 85% right in sign). No transition metal's rate was checked, nor the slowing at low pressure. These rates aren't in the simulation.", "Cu(acac)2": {"fastest_at_400_°C": "Cu(acac)2 → Cu(acac) + acac", "log10 of a ceiling on the calculated channels' forward rate per second at 200, 300 and 400 °C": {"ωB97M-V": [-11.2, -6.0, -2.1], "PBE0-D3(BJ)": [-11.6, -6.8, -3.0], "r²SCAN-D4": [-8.2, -4.2, -1.4], "ωB97M(2)": [-9.2, -4.1, -0.4]}}, "N2O": {"fastest_at_400_°C": "N2O → N2 + O", "doubts": ["Some of these results are doubtful; see the notes after them."], "log10 of a ceiling on the calculated channels' forward rate per second at 200, 300 and 400 °C": {"ωB97M-V": [-8.2, -5.2, -3.2], "PBE0-D3(BJ)": [-12.3, -8.5, -5.9], "r²SCAN-D4": [-14.2, -10.2, -7.3], "ωB97M(2)": [-8.5, -5.5, -3.4], "CCSD(T)": [-7.4, -4.6, -2.6]}, "notes_on_the_results": {"doubts": ["The fastest channel, N2O → N2 + O, needs a change of spin, so its real rate may be lower by many powers of ten."]}}}}, "simulated_growth": {"about": "Simulated every 25 °C. Growth is the metal's atoms a nm² in the last cycle, and counts from 0.15. It's unlimited, as in chemical vapour deposition, if it's over 30 or if a dose of the precursor by itself still deposits over a quarter as much after 200 to 1,900 s of it, on the shared steps, which lack any traps or routes that this cycle's add. That deposit may then still be changing, by tenfold or more. What one reactant deposits otherwise is named at about that share, and etching is a net loss of the metal. Such rates assume an endless supply of gas. Self-limited growth needn't be saturated, since the cycle may clear the residues that stop a reactant by itself. A window is where growth is self-limited, the metal's share of the deposit is within 9 at.% of the film's, the precursor doesn't go on depositing with its residues, and no foreign solid is named. One is named only if it's favoured at the end of every dose (in unlimited growth, of the precursor's), among the elements and the incomplete set of compounds, nearly all binary, that were calculated. The face also has to hold over one atom a nm² of each of its foreign elements, even if only in whole ligands, so a solid may be favoured within a window too. Of several, the one that gains most for each of its atoms is named, though another may be more stable. Wherever growth passed those tests as self-limited, up to five cycles were also run with the precursor's dose 100 times as long, and likewise with that of any co-reactant with Al or Zn. The precursor's part of a deposit is its metal, and that co-reactant's is all the rest. Unless that part was then under 4.5 atoms a nm², or under 7.5 times the usual growth, whole runs followed with the dose 10 and 100 times as long, and one that swings gives its mean. A rise from one length to the next is steep if each usual dose's length adds over 0.15 atoms a nm², and over a quarter of the usual growth. Growth doesn't count as self-limited where that part passes 45 atoms a nm² (80 for the precursor on a metal, with a co-reactant of Si or B, or with one of Al or Zn where the precursor alone deposits under 0.15) with or after a steep rise, even if it then levels off. Where the hundredfold dose gave under 45, but over 13.5 and over 22.5 times the usual growth, a dose 1,000 times as long was run too, which counts only if its own rise is steep. All those runs start from the clean face, which a longer dose can poison sooner, so a rise can be missed. The amounts are given up to 400 °C, and not for the further runs. All four functionals put every checked deposition from a halide, a carbonyl or RuO4 too far uphill, by about half of its enthalpy's mean size, so a lack of growth, or etching, may be false even where they agree.", "doubt": "At 275 to 325 °C in rev-vdW-DF2; 300 to 350 °C in r²SCAN+rVV10; 325 to 350 °C in optB88-vdW the deposit rises in step with the precursor's dose, though the precursor alone deposits almost nothing. That run has only the shared steps, and may crowd the precursor's own O, N or Si differently, so either result may be false. As the precursor lands, a ligand already lets go of much of its hold on the metal, so its binding includes that, and its first barriers aren't those of the whole molecule. Whether a search finds such a form is partly chance, and can make similar precursors' binding differ by over 2 eV. The precursor's carbon has no sink in the model's main runs, so any that stays shuts the face, and limits the growth by assumption. A lack of deposition by the precursor alone, or a window's upper end, is therefore no sign that it's stable. In the other limit, if its carbon can also become graphite with no barrier, which may be too easy, the precursor alone first goes on depositing at 450 °C in rev-vdW-DF2. Only bare C atoms and chains become graphite, so any other fragments can jam the face, and delay that by over 100 K. Near or below the simulated amounts of O*, DFT's layers rebuild the face or react, so their saturation is unsure, and a real face may go on reacting. Whether rev-vdW-DF2 has a window rests on which adsorbates are assumed to crowd each other.", "rev-vdW-DF2": {"outcomes": {"50 °C": "no growth of Cu", "75 °C": "no growth of Cu, with solid C favoured", "100 to 250 °C": "self-limited growth, with solid C favoured", "275 °C": "growth, with solid C favoured; the deposit rises steeply with a longer dose of Cu(acac)2, to several layers", "300 to 325 °C": "growth; the deposit rises steeply with a longer dose of Cu(acac)2, to several layers", "350 to 650 °C": "unlimited growth, with solid C favoured"}, "°C": [100, 150, 200, 250, 300, 350, 400], "Cu in a cycle": [1.1, 1.4, 1.0, 2.3, 9.8, 68, 480], "Cu from the precursor alone, with no sink for its carbon": [0, 0.023, 0, 0, 0, 0.013, 0], "Cu from the precursor alone, if its residues can form solids, and its carbon graphite, with no barrier": [0, 0.023, 0, 0, 0, 0.013, 0], "atoms a nm² in a cycle with longer doses of Cu(acac)2": {"250 °C": {"times as long": [1, 10, 100], "Cu": [2.3, 4.1, 22]}, "275 °C": {"times as long": [1, 10, 100], "Cu": [5.0, 17, 140]}, "300 °C": {"times as long": [1, 10, 100], "Cu": [9.8, 62, 580]}, "325 °C": {"times as long": [1, 10, 100], "Cu": [24, 200, 2000]}}, "still_changing_in_the_last_cycle": "150 °C", "C left in broken ligands by its first dose": [0.7, 4.1, 11, 17, 17, 14, 13], "at_75_°C_where_the_cycles_give_no_growth": {"left_on_each_nm2": {"CH3C(CH)O*": 5.2, "O*": 4.5}, "most_limiting_step": "CH3C(O)CHC(CH2)O* + O* → CH3C(O)CHC(O)CH2O*, in the dose and purge of Cu(acac)2. Its barrier on the bare face is 0.87 eV. Made ten times faster both ways, it raises the growth a few cycles later from 0.11 to 0.38, the most of 20 tried that pile up no residue. Over the last 20 of 200 more cycles the mean growth is 0.38 with that haste, and 0.11 without."}}, "r²SCAN+rVV10": {"outcomes": {"50 °C": "no growth of Cu, with solid CuO favoured", "75 to 100 °C": "no growth of Cu, with solid C favoured", "125 to 275 °C": "self-limited growth, with solid C favoured", "300 °C": "growth, with solid C favoured; the deposit rises steeply with a longer dose of Cu(acac)2, to several layers", "325 to 350 °C": "growth; the deposit rises steeply with a longer dose of Cu(acac)2, to several layers", "375 to 650 °C": "unlimited growth, with solid C favoured"}, "°C": [100, 150, 200, 250, 300, 350, 400], "Cu in a cycle": [0.044, 0.59, 1.0, 1.3, 3.7, 15, 99], "Cu from the precursor alone, with no sink for its carbon": [0, 0, 0.015, 0, 0, 0, 0.0055], "Cu from the precursor alone, if its residues can form solids, and its carbon graphite, with no barrier": [0, 0, 0.015, 0, 0, 0, 0.0079], "atoms a nm² in a cycle with longer doses of Cu(acac)2": {"275 °C": {"times as long": [1, 10, 100], "Cu": [2.0, 4.7, 33]}, "300 °C": {"times as long": [1, 10, 100], "Cu": [3.7, 15, 120]}, "325 °C": {"times as long": [1, 10, 100], "Cu": [6.9, 43, 400]}, "350 °C": {"times as long": [1, 10, 100], "Cu": [15, 130, 1200]}}, "still_changing_in_the_last_cycle": "125 and 175 °C", "C left in broken ligands by its first dose": [6.8, 13, 16, 13, 17, 17, 16], "at_100_°C_where_the_cycles_give_no_growth": {"left_on_each_nm2": {"O*": 5.0, "CH3C(O)O*": 3.5, "CH3C(CH)O*": 2.4, "CH2C(O)O*": 0.097}, "most_limiting_step": "None was confirmed. Making CH2C(O)O* → CO2* + CH2* ten times faster both ways raises the growth a few cycles later from 0.045 to 0.1, the most of 31 tried that pile up no residue, but that gain fades. Over the last 20 of 200 more cycles the mean growth is 0.07 with that haste, and 0.046 without. No other step was followed so long."}}, "optB88-vdW": {"outcomes": {"50 °C": "no growth of Cu", "75 to 275 °C": "self-limited growth, with solid C favoured", "300 °C": "self-limited growth", "325 to 350 °C": "growth; the deposit rises steeply with a longer dose of Cu(acac)2, to several layers", "375 to 650 °C": "unlimited growth, with solid C favoured"}, "°C": [100, 150, 200, 250, 300, 350, 400], "Cu in a cycle": [1.6, 1.9, 1.6, 2.5, 5.2, 15, 100], "Cu from the precursor alone, with no sink for its carbon": [0, 0.022, 0, 0, 0, 0.019, 0.014], "Cu from the precursor alone, if its residues can form solids, and its carbon graphite, with no barrier": [0, 0.022, 0, 0, 0, 0.022, 0.019], "atoms a nm² in a cycle with longer doses of Cu(acac)2": {"300 °C": {"times as long": [1, 10, 100], "Cu": [5.2, 12, 83]}, "325 °C": {"times as long": [1, 10, 100], "Cu": [7.6, 35, 310]}, "350 °C": {"times as long": [1, 10, 100], "Cu": [15, 110, 1100]}}, "still_changing_in_the_last_cycle": "175 °C", "C left in broken ligands by its first dose": [0.034, 0.45, 4.9, 16, 17, 15, 12], "at_50_°C_where_the_cycles_give_no_growth": {"left_on_each_nm2": {"CH3C(CH)O*": 5.5, "O*": 4.6}, "most_limiting_step": "N2O* → N2* + O*, in the dose and purge of N2O. Its barrier on the bare face is 0.26 eV. Made ten times faster both ways, it raises the growth a few cycles later from 0.066 to 0.34, the most of 17 tried that pile up no residue. Over the last 20 of 200 more cycles the mean growth is 0.34 with that haste, and 0.066 without."}}, "RPBE": {"outcomes": {"50 to 650 °C": "no growth of Cu"}, "°C": [100, 150, 200, 250, 300, 350, 400], "Cu in a cycle": [0, 0, 0, 0, 0, 0, 0], "Cu from the precursor alone, with no sink for its carbon": [0, 0, 0, 0, 0, 0, 0], "Cu from the precursor alone, if its residues can form solids, and its carbon graphite, with no barrier": [0, 0, 0, 0, 0, 0, 0], "C left in broken ligands by its first dose": [0, 0, 0, 0, 0, 0, 0], "at_400_°C_where_the_cycles_give_no_growth": {"left_on_each_nm2": {"O*": 0.52}, "most_limiting_step": "The face is still slowly filling with O, of which the doses remove less than they bring."}}, "rev-vdW-DF2, if every adsorbate crowds every other": {"50 to 75 °C": "no growth of Cu", "100 to 125 °C": "no growth of Cu, with solid C favoured", "150 °C": "self-limited growth, with solid C favoured", "175 to 225 °C": "no growth of Cu, with solid C favoured", "250 to 275 °C": "self-limited growth, with solid C favoured", "300 °C": "self-limited growth", "325 °C": "growth; the deposit rises steeply with a longer dose of Cu(acac)2, to several layers", "350 °C": "no growth of Cu, with solid CuO favoured", "375 to 400 °C": "no growth of Cu, with solid Cu2O favoured", "425 to 650 °C": "unlimited growth, with solid C favoured"}}, "one_simulated_cycle": {"about": "Cycle 13 of rev-vdW-DF2's simulation at 325 °C, on each nm². Only the largest amounts are given.", "doses": [{"dose": "Cu(acac)2", "gases_given_off_less_taken_up": {"CH2CO(g)": 43, "H2O(g)": 36, "CH3CCH(g)": 30, "Cu(acac)2(g)": -24, "CO(g)": 12, "C2H2(g)": 9.7, "Hacac(g)": 3.2}, "left_after_its_purge": {"CH2CC*": 1.2, "CH3CC*": 1.1, "C2*": 0.69, "CH3C(O)O*": 0.075}}, {"dose": "N2O", "gases_given_off_less_taken_up": {"N2O(g)": -22, "N2(g)": 22, "CO2(g)": 5.3, "CO(g)": 2.8, "H2O(g)": 2.7, "C2H2(g)": 0.1, "CH3CCH(g)": 0.071}, "left_after_its_purge": {"O*": 6.1}}]}, "simulated_window_up_to_400_°C": {"rev-vdW-DF2": "none", "r²SCAN+rVV10": "none", "optB88-vdW": "300 °C", "RPBE": "none", "agreement": "The functionals disagree on whether there is one.", "rev-vdW-DF2, if every adsorbate crowds every other": "300 °C", "what the precursor's own deposition leaves of each window if its carbon can also become graphite with no barrier": {"optB88-vdW": "300 °C"}, "solids_within_a_cycle": "At 325 °C rev-vdW-DF2 favours solid C after Cu(acac)2, by 1.37 eV an atom; and Cu2O after N2O, by 0.05 eV an atom. The model keeps such atoms on top, for another dose to remove, so a real film may be less pure, or that solid.", "self-limited growth, without the window's other conditions": {"rev-vdW-DF2": "100 to 250 °C", "r²SCAN+rVV10": "125 to 275 °C", "optB88-vdW": "75 to 300 °C", "RPBE": "none"}}}